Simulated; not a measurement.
{"capacitor": "A film of polar (Pca2₁) Hf₀.₅Zr₀.₅O₂ (001), 8 cation planes thick, at the polar bulk's lattice, between RuAl(110) electrodes, with 1/2 O added and 1/2 H added for each outermost cation at the top face", "model": "It's a periodic stack at 0 K, which starts as one domain with abrupt, coherent interfaces, though the search may move their outermost anions. One slab of the electrode joins the film's top to the next image's bottom, which shorts the capacitor. The cell's area is 79.2 Å², each plane has 6 of the film's cations, and the electrodes are strained onto it. The alloy is one ordered arrangement, with the same composition in every layer, so its gap can differ from a random alloy's. Unless a change is named, the film starts stoichiometric, with each face ending in half of a plane of O, one for each outermost cation. Polarisation is counted from the cubic fluorite's, with every O kept between its two planes of cations.", "method": "Plane-wave PAW DFT in VASP 6.6.1 at 520 eV, with 2 irreducible k-points, Gaussian smearing of 0.15 eV and no spin. For each face the learned potential PET-MAD proposed structures, from a basin-hopping search of the registry and the outermost atoms' places, at one orientation of the electrode. Where it found several low ones, they were ranked by three DFT steps each, in a film of 6 cation planes whose middle was held as in the bulk. The whole stack's atoms and its third cell vector were then relaxed in r²SCAN+rVV10, with PET-MAD proposing the steps. Every other method is a single point on that structure. A barrier is the distance from the Fermi level to the film's band edge, extrapolated to its outermost cations along the straight line of the electrostatic potential at its middle's atoms, whose slope is the field. In a polar (001) fluorite that line is fitted with a tail from each face, which falls to 31% a plane, so its field is the one that the middle would have without the faces' distortions. r²SCAN+rVV10's edges are those of a crystal that repeats the film's middle, on a Γ-centred mesh and without spin–orbit coupling. Each other method's edges are those, moved by its difference from r²SCAN+rVV10 in the bulk. r²SCAN+rVV10, PBEsol, LDA and RPBE, whose gaps are too small, are each self-consistent in the whole stack, as is TASK, whose gap is wider. The values with HSE06's edges keep r²SCAN+rVV10's potential and Fermi level in the stack. The polarisation is the Berry phase of the crystal that repeats the middle, and the displacement field adds the electrons' response to the film's field, by PBEsol's optical permittivity. A layer's offset is null where it lacks a fifth or more of the bulk's anions. A contact is a pair within 1.2 times the sum of its covalent radii, and isn't a bond where anions lie between two metals.", "known_errors": "These ideal interfaces miss our marks against measured ones, which are rough, oxidised and full of defects. Our 52 barriers with HSE06's edges are a mean of 0.6 eV (28%) off, counting three that we couldn't calculate as wholly wrong, and their changes between electrodes 0.47 eV (94%), with 71% of signs right. In GaN the Fermi level always came out too near the valence band, by up to 1.2 eV. In our own tests, HSE06 in the whole stack differed from its edges alone by a mean of 0.15 eV, and by up to 0.7 (25%). An electrode twice as thick moved two stacks' barriers by up to 0.07 eV (3%), and Quantum ESPRESSO matched VASP's PBEsol barriers to a mean of 0.01 eV (under 1%). The barriers' changes on switching also miss our mark. Eight are a mean of 0.7 eV (130%) from measured ones, which is worse than guessing no change. SrRuO₃'s screening length on BaTiO₃ is 2.1 and 3.4 times two measured ones. An electrode twice as thick moved two stacks' changes by 0.05 eV (14 and 10%). The four built-in voltages that we checked against measurements were a mean of 1.3 V (about 190%) off, and two had the wrong sign. These energies have no measured values to be checked against. Faces of nearly the same energy can have very different barriers, and the search can miss a lower one. Between HfO₂, Hf₀.₅Zr₀.₅O₂ and ZrO₂ on one electrode, beyond the usual shift between those films, 30% of the barriers differed by over 0.25 eV (14% of their mean), and the worst by 2.5 eV, which can reverse the change on switching. So such a difference may come from the face that was found, and not from the film or electrode.", "numerical_checks": {"polarised_upwards": "The relaxation took 6 DFT points, and left a largest force of 0.026 eV/Å. With the faces' tails fitted, r²SCAN+rVV10's voltage across the film, as the top's barrier less the bottom's, is 0.21 V, where a plain line gives 0.11. A single point with spin ended with moments of up to 0.53 µB, on Ru, and an energy 0.031 eV a cell lower. A finer k-mesh moves PBEsol's barriers by up to 0.013 eV (0.3% of its gap), and the voltage across the film from 0.246 to 0.228 V (by 7%). Spin moves r²SCAN+rVV10's barriers by up to 0.013 eV (0.3% of its gap), and the voltage across the film from 0.210 to 0.221 V (by 5%).", "polarised_downwards": "The relaxation took 9 DFT points, and left a largest force of 0.019 eV/Å. With the faces' tails fitted, r²SCAN+rVV10's voltage across the film, as the top's barrier less the bottom's, is -0.09 V, where a plain line gives 0.10. A single point with spin, repeated with a tighter tolerance as it hadn't settled, ended with moments of up to 0.40 µB, on Ru, and an energy 0.007 eV a cell lower. A finer k-mesh moves PBEsol's barriers by up to 0.012 eV (0.3% of its gap), and the voltage across the film from -0.087 to -0.097 V (by 11%). Spin moves r²SCAN+rVV10's barriers by up to 0.002 eV (0.0% of its gap), and the voltage across the film from -0.092 to -0.089 V (by 4%)."}, "the_film's_bulk": {"lattice": "stress-free", "atoms_in_its_cell": 12, "that_cell's_r²SCAN+rVV10_edges_A": [5.245, 5.035, 5.057], "angles_deg": [90.0, 90.0, 90.0], "gaps_eV": {"r²SCAN+rVV10": 4.59, "PBEsol": 4.03, "LDA": 3.97, "RPBE": 4.14, "TASK": 5.33, "HSE06": 5.75}, "the_polar_phase's_r²SCAN+rVV10_polarisation_across_the_film_uC_per_cm2": 54.7, "its_PBEsol_optical_permittivity": 5.22}, "the_electrodes": {"crystal": "CsCl-type RuAl", "face": "RuAl(110)", "r²SCAN+rVV10_bulk_a_b_c_A": [2.981, 2.981, 2.981], "principal_strains_to_fit_the_film_percent": [3.4, 1.6], "atomic_planes": 5, "atoms_in_its_first_plane": {"Al": 6, "Ru": 6}}, "on_switching": {"about": "Each polarity has its own lowest interfaces, so these include any change in their bonding or registry, which a real electrode may not follow. The effective screening length is ε₀ times the barrier's change over the displacement field's, and is negative where that bonding outweighs the imperfect screening.", "the_bottom_electrode": {"electron_barrier_with_the_polarisation_pointing_away_less_towards_it_eV": {"r²SCAN+rVV10": -0.08, "PBEsol": -0.09, "LDA": -0.09, "RPBE": -0.1, "TASK": -0.09, "the_methods_agree_in_sign": "yes", "PBEsol_on_a_finer_k-mesh": -0.07, "r²SCAN+rVV10_with_spin": -0.09}, "r²SCAN+rVV10_effective_screening_length_A": -0.006}, "the_top_electrode": {"electron_barrier_with_the_polarisation_pointing_away_less_towards_it_eV": {"r²SCAN+rVV10": -0.22, "PBEsol": -0.25, "LDA": -0.25, "RPBE": -0.25, "TASK": -0.18, "the_methods_agree_in_sign": "yes", "PBEsol_on_a_finer_k-mesh": -0.25, "r²SCAN+rVV10_with_spin": -0.22}, "r²SCAN+rVV10_effective_screening_length_A": -0.018}, "built-in_voltage_as_the_top's_electron_barrier_less_the_bottom's_interpolated_to_no_displacement_field_V": {"r²SCAN+rVV10": 0.06, "PBEsol": 0.08, "LDA": 0.08, "RPBE": 0.07, "TASK": 0.06, "the_methods_agree_in_sign": "yes"}, "mean_of_the_two_electron_barriers_upwards_less_downwards_eV": {"r²SCAN+rVV10": 0.07, "PBEsol": 0.08, "LDA": 0.08, "RPBE": 0.08, "TASK": 0.04, "the_methods_agree_in_sign": "too close to tell"}, "energy_polarised_upwards_less_downwards_J_per_m2": {"r²SCAN+rVV10": -0.19, "PBEsol": -0.21, "LDA": -0.18, "RPBE": -0.33, "the_methods_agree_in_sign": "yes", "PBEsol_on_a_finer_k-mesh": -0.19, "r²SCAN+rVV10_with_spin": -0.19}, "r²SCAN+rVV10_voltage_on_the_top_electrode_that_would_make_both_equally_stable_to_first_order_V": 0.17}, "what_the_change_does": {"about": "These are against the same capacitor with no change. The changed face was searched afresh, so they include any change in its reconstruction or registry, which can outweigh a small change's own effect. The O comes from O₂ and the H comes from H₂ at 0 K, with no zero-point energy or correction of the molecule's binding.", "without_the_change": "It stays polar, with 100% of the bulk's polarisation across its middle.", "polarised_upwards": {"outcome": "It stays polar, with 103% of the bulk's polarisation across its middle.", "shift_of_the_top's_electron_barrier_eV": {"r²SCAN+rVV10": 0.16, "PBEsol": 0.19, "LDA": 0.2, "RPBE": 0.18, "TASK": 0.13, "the_methods_agree_in_sign": "yes"}, "energy_of_the_change_eV_for_each_OH_added": {"r²SCAN+rVV10": -4.54, "PBEsol": -4.28, "LDA": -4.89, "RPBE": -3.53, "the_methods_agree_in_sign": "yes", "PBEsol_on_a_finer_k-mesh": -4.26, "r²SCAN+rVV10_with_spin": -4.55}}, "polarised_downwards": {"outcome": "It stays polar, with 101% of the bulk's polarisation across its middle.", "shift_of_the_top's_electron_barrier_eV": {"r²SCAN+rVV10": -0.02, "PBEsol": 0.0, "LDA": 0.0, "RPBE": -0.01, "TASK": 0.0, "the_methods_agree_in_sign": "too close to tell"}, "energy_of_the_change_eV_for_each_OH_added": {"r²SCAN+rVV10": -4.24, "PBEsol": -3.93, "LDA": -4.59, "RPBE": -2.98, "the_methods_agree_in_sign": "yes", "PBEsol_on_a_finer_k-mesh": -3.95, "r²SCAN+rVV10_with_spin": -4.23}}}, "polarised_upwards": {"outcome": "It stays polar, with 103% of the bulk's polarisation across its middle.", "between_the_outermost_cation_planes_A": 17.66, "barriers_at_the_bottom_and_top_eV": {"HSE06's edges on r²SCAN+rVV10's line-up": {"for_electrons": [2.05, 2.26], "for_holes": [3.71, 3.5]}, "r²SCAN+rVV10": {"for_electrons": [1.63, 1.84], "for_holes": [2.97, 2.76]}, "PBEsol": {"for_electrons": [1.39, 1.63], "for_holes": [2.65, 2.4]}, "LDA": {"for_electrons": [1.33, 1.58], "for_holes": [2.66, 2.4]}, "RPBE": {"for_electrons": [1.44, 1.69], "for_holes": [2.71, 2.46]}, "TASK": {"for_electrons": [1.96, 2.16], "for_holes": [3.37, 3.18]}, "PBEsol_on_a_finer_k-mesh": {"for_electrons": [1.4, 1.63], "for_holes": [2.64, 2.41]}, "r²SCAN+rVV10_with_spin": {"for_electrons": [1.62, 1.84], "for_holes": [2.99, 2.77]}}, "upward_field_in_the_film_MV_per_cm": {"r²SCAN+rVV10": 1.2, "PBEsol": 1.4, "LDA": 1.4, "RPBE": 1.4, "TASK": 1.1}, "r²SCAN+rVV10_in_the_middle": {"upward_polarisation_of_its_structure_at_no_field_uC_per_cm2": 56.2, "upward_displacement_field_uC_per_cm2": 56.8, "strain_across_the_film_percent": -0.1}, "r²SCAN+rVV10_cation_planes_from_the_bottom": {"height_A": [0.0, 2.5, 5.04, 7.56, 10.09, 12.62, 15.14, 17.66], "cations'_offset_above_their_layer's_anions_A": [null, 0.29, 0.3, 0.3, 0.3, 0.3, 0.3, 0.3], "that_offset_in_the_bulk_A": [0.29, 0.29, 0.29, 0.29, 0.29, 0.29, 0.29, 0.29], "states_at_the_Fermi_level_per_eV_and_cation": [0.063, 0.0033, 0.00025, 1.7e-05, 2.1e-05, 0.00027, 0.0039, 0.052], "cations'_mean_Bader_charge_e": [2.5, 2.67, 2.67, 2.67, 2.67, 2.67, 2.66, 2.55]}, "r²SCAN+rVV10_interfaces": {"bottom": {"outermost_cations_to_the_electrode's_first_plane_A": 2.72, "that_plane's_buckling_A": 0.27, "outermost_non-metals'_heights_beyond_those_cations_A": {"O": [1.18, 1.2, 1.21, 1.41, 1.41, 1.57]}, "contacts_from_the_film_to_the_electrode": [{"pair": "O–Al", "per_nm2": 7.6, "shortest_and_mean_A": [1.83, 1.86]}, {"pair": "O–Ru", "per_nm2": 11.4, "shortest_and_mean_A": [2.14, 2.22]}, {"pair": "Zr–Ru", "per_nm2": 6.3, "shortest_and_mean_A": [2.72, 3.27]}, {"pair": "Hf–Ru", "per_nm2": 6.3, "shortest_and_mean_A": [2.77, 3.32]}, {"pair": "Zr–Al", "per_nm2": 2.5, "shortest_and_mean_A": [2.95, 2.98]}, {"pair": "Hf–Al", "per_nm2": 5.0, "shortest_and_mean_A": [3.08, 3.24]}], "Bader_charge_of_the_electrode's_nearer_half_e_per_nm2": 3.97, "outermost_non-metals'_mean_Bader_charges_e": {"O": -1.39}, "search": "PET-MAD relaxed 192 structures, and DFT tried 4. In J/m² over the chosen one they had 0.02, 0.00, 0.06, 0.20 in r²SCAN+rVV10, roughly, and -0.03, 0.00, 0.01, 0.13 on PET-MAD."}, "top": {"outermost_cations_to_the_electrode's_first_plane_A": 2.67, "that_plane's_buckling_A": 0.31, "outermost_non-metals'_heights_beyond_those_cations_A": {"H": [1.26, 1.31, 1.33], "O": [0.51, 0.59, 0.59, 0.64, 0.7, 1.11, 1.12, 1.21, 1.23]}, "contacts_from_the_film_to_the_electrode": [{"pair": "H–Ru", "per_nm2": 3.8, "shortest_and_mean_A": [1.63, 1.66]}, {"pair": "O–Al", "per_nm2": 7.6, "shortest_and_mean_A": [1.8, 1.85]}, {"pair": "O–Ru", "per_nm2": 8.8, "shortest_and_mean_A": [2.11, 2.26]}, {"pair": "Zr–Ru", "per_nm2": 7.6, "shortest_and_mean_A": [2.84, 3.25]}, {"pair": "Hf–Ru", "per_nm2": 7.6, "shortest_and_mean_A": [2.95, 3.33]}, {"pair": "Hf–Al", "per_nm2": 6.3, "shortest_and_mean_A": [3.06, 3.23]}, {"pair": "Zr–Al", "per_nm2": 5.0, "shortest_and_mean_A": [3.08, 3.12]}], "Bader_charge_of_the_electrode's_nearer_half_e_per_nm2": 5.43, "outermost_non-metals'_mean_Bader_charges_e": {"H": -0.43, "O": -1.35}, "search": "PET-MAD relaxed 192 structures, and DFT tried 4. In J/m² over the chosen one they had 0.00, 0.09, 0.21, 0.23 in r²SCAN+rVV10, roughly, and 0.00, 0.09, 0.13, 0.16 on PET-MAD."}}, "r²SCAN+rVV10_structure": {"formula": "O99Hf24Zr24H3Al30Ru30", "cell_A": [[5.245, 0.0, 0.0], [0.005, 15.105, 0.0], [-1.224, 1.06, 31.275]], "only_these_atoms_are_printed": "those from 0.7 Å inside the outermost cations' planes to 3.7 Å outside", "atoms_x_y_z_A": "Al 5.11 0.45 -2.91; Al 1.74 2.70 -2.90; Ru 4.12 10.39 -2.73; Ru 0.66 5.28 -2.72; Ru 1.06 12.84 -2.72; Al 3.70 12.91 -2.71; Ru 2.51 7.94 -2.70; Al 5.21 7.69 -2.69; Al 1.48 10.38 -2.68; Ru 4.32 2.90 -2.65; Ru 2.56 0.23 -2.65; Al 3.24 5.39 -2.64; O 0.81 14.76 -1.57; O 0.91 3.46 -1.41; O 4.19 8.55 -1.41; O 1.54 9.23 -1.21; O 3.43 4.20 -1.20; O 3.56 14.01 -1.18; Hf 5.16 4.96 -0.08; Zr 2.52 2.63 -0.05; Hf 5.14 9.96 -0.01; Zr 2.50 7.68 0.01; Zr 2.46 12.61 0.01; Hf 5.01 15.02 0.12; O 3.40 10.98 0.66; O 0.82 6.65 0.67; O 3.51 6.03 0.70; Hf 0.24 2.61 17.58; Zr 2.74 15.07 17.62; Hf 0.21 12.69 17.66; Zr 2.80 4.90 17.67; Zr 2.85 10.00 17.72; Hf 0.23 7.60 17.73; O 4.55 5.90 18.18; O 1.94 6.57 18.25; O 3.80 11.66 18.26; O 4.19 1.24 18.31; O 1.59 1.38 18.36; O 1.24 11.22 18.77; O 4.49 9.07 18.78; O 1.41 13.86 18.87; O 1.30 3.92 18.89; H 3.92 13.97 18.93; H 4.03 3.54 18.97; H 2.11 8.51 19.00; Al 4.06 1.34 20.17; Al 2.00 6.50 20.20; Ru 3.07 11.43 20.23; Ru 4.64 6.36 20.27; Ru 3.03 3.82 20.30; Ru 4.87 13.94 20.31; Ru 1.25 8.92 20.32; Al 0.33 4.03 20.42; Al 0.42 11.43 20.44; Al 3.82 8.95 20.45; Al 2.28 13.86 20.46; Ru 1.44 1.37 20.48"}}, "polarised_downwards": {"outcome": "It stays polar, with 101% of the bulk's polarisation across its middle.", "between_the_outermost_cation_planes_A": 17.56, "barriers_at_the_bottom_and_top_eV": {"HSE06's edges on r²SCAN+rVV10's line-up": {"for_electrons": [2.13, 2.04], "for_holes": [3.64, 3.73]}, "r²SCAN+rVV10": {"for_electrons": [1.71, 1.62], "for_holes": [2.9, 3.0]}, "PBEsol": {"for_electrons": [1.47, 1.38], "for_holes": [2.57, 2.66]}, "LDA": {"for_electrons": [1.41, 1.33], "for_holes": [2.58, 2.67]}, "RPBE": {"for_electrons": [1.54, 1.44], "for_holes": [2.62, 2.72]}, "TASK": {"for_electrons": [2.06, 1.98], "for_holes": [3.29, 3.36]}, "PBEsol_on_a_finer_k-mesh": {"for_electrons": [1.47, 1.37], "for_holes": [2.58, 2.67]}, "r²SCAN+rVV10_with_spin": {"for_electrons": [1.71, 1.62], "for_holes": [2.91, 3.0]}}, "upward_field_in_the_film_MV_per_cm": {"r²SCAN+rVV10": -0.5, "PBEsol": -0.5, "LDA": -0.5, "RPBE": -0.6, "TASK": -0.4}, "r²SCAN+rVV10_in_the_middle": {"upward_polarisation_of_its_structure_at_no_field_uC_per_cm2": -55.2, "upward_displacement_field_uC_per_cm2": -55.5, "strain_across_the_film_percent": -0.1}, "r²SCAN+rVV10_cation_planes_from_the_bottom": {"height_A": [0.0, 2.41, 4.94, 7.46, 9.99, 12.52, 15.05, 17.56], "cations'_offset_above_their_layer's_anions_A": [null, -0.31, -0.3, -0.3, -0.29, -0.29, -0.28, -0.31], "that_offset_in_the_bulk_A": [-0.29, -0.29, -0.29, -0.29, -0.29, -0.29, -0.29, -0.29], "states_at_the_Fermi_level_per_eV_and_cation": [0.094, 0.0052, 0.00045, 4.2e-05, 8.7e-06, 9.8e-05, 0.0016, 0.022], "cations'_mean_Bader_charge_e": [2.34, 2.66, 2.67, 2.67, 2.67, 2.67, 2.67, 2.61]}, "r²SCAN+rVV10_interfaces": {"bottom": {"outermost_cations_to_the_electrode's_first_plane_A": 2.42, "that_plane's_buckling_A": 0.5, "outermost_non-metals'_heights_beyond_those_cations_A": {"O": [0.03, 0.13, 0.71, 0.73, 0.75, 0.89]}, "contacts_from_the_film_to_the_electrode": [{"pair": "O–Al", "per_nm2": 5.0, "shortest_and_mean_A": [1.83, 1.92]}, {"pair": "O–Ru", "per_nm2": 6.3, "shortest_and_mean_A": [2.16, 2.3]}, {"pair": "Zr–Ru", "per_nm2": 7.6, "shortest_and_mean_A": [2.49, 3.03]}, {"pair": "Hf–Ru", "per_nm2": 7.6, "shortest_and_mean_A": [2.59, 3.11]}, {"pair": "Zr–Al", "per_nm2": 6.3, "shortest_and_mean_A": [2.79, 3.04]}, {"pair": "Hf–Al", "per_nm2": 6.3, "shortest_and_mean_A": [2.82, 3.18]}], "the_film_is_reconstructed_here": "Its atoms under the outermost cations lie up to 0.7 Å from the bulk's sites.", "Bader_charge_of_the_electrode's_nearer_half_e_per_nm2": 0.37, "outermost_non-metals'_mean_Bader_charges_e": {"O": -1.38}, "search": "PET-MAD relaxed 192 structures, and DFT tried 4. In J/m² over the chosen one they had 0.00, 0.00, 0.08, 0.04 in r²SCAN+rVV10, roughly, and 0.00, 0.00, 0.03, 0.04 on PET-MAD."}, "top": {"outermost_cations_to_the_electrode's_first_plane_A": 2.84, "that_plane's_buckling_A": 0.43, "outermost_non-metals'_heights_beyond_those_cations_A": {"H": [1.44, 1.59, 1.97], "O": [1.26, 1.27, 1.27, 1.3, 1.54, 1.65, 1.66, 1.77, 1.77]}, "contacts_from_the_film_to_the_electrode": [{"pair": "H–Ru", "per_nm2": 5.0, "shortest_and_mean_A": [1.66, 1.73]}, {"pair": "O–Al", "per_nm2": 12.6, "shortest_and_mean_A": [1.83, 1.88]}, {"pair": "O–Ru", "per_nm2": 17.7, "shortest_and_mean_A": [2.06, 2.2]}, {"pair": "Hf–Ru", "per_nm2": 6.3, "shortest_and_mean_A": [2.84, 3.36]}, {"pair": "Zr–Ru", "per_nm2": 5.0, "shortest_and_mean_A": [2.97, 3.36]}, {"pair": "Hf–Al", "per_nm2": 2.5, "shortest_and_mean_A": [3.03, 3.07]}, {"pair": "Zr–Al", "per_nm2": 5.0, "shortest_and_mean_A": [3.09, 3.25]}], "Bader_charge_of_the_electrode's_nearer_half_e_per_nm2": 9.51, "outermost_non-metals'_mean_Bader_charges_e": {"H": -0.4, "O": -1.35}, "search": "PET-MAD relaxed 192 structures, and DFT tried 4. In J/m² over the chosen one they had 0.00, 0.10, 0.12, 0.18 in r²SCAN+rVV10, roughly, and 0.00, 0.09, 0.12, 0.13 on PET-MAD."}}, "r²SCAN+rVV10_structure": {"formula": "O99Hf24Zr24H3Al30Ru30", "cell_A": [[5.245, 0.0, 0.0], [0.005, 15.105, 0.0], [0.7, 2.168, 31.095]], "only_these_atoms_are_printed": "those from 0.7 Å inside the outermost cations' planes to 3.7 Å outside", "atoms_x_y_z_A": "Al 2.27 5.57 -2.69; Al 0.53 3.03 -2.66; Ru 3.00 10.64 -2.63; Al 3.89 0.67 -2.56; Al 3.96 7.96 -2.55; Ru 4.97 12.89 -2.38; Ru 1.41 8.09 -2.36; Al 0.36 10.48 -2.31; Ru 3.12 3.15 -2.29; Al 2.29 13.17 -2.27; Ru 1.30 0.47 -2.20; Ru 4.91 5.51 -2.19; O 4.65 0.58 -0.89; O 3.34 8.13 -0.75; O 3.39 13.31 -0.73; O 0.63 9.29 -0.71; Zr 2.62 10.03 -0.25; O 3.14 3.03 -0.13; Hf 5.16 7.39 -0.06; O 0.50 4.38 -0.03; Zr 2.69 0.07 -0.01; Zr 2.48 4.93 0.02; Hf 5.08 2.43 0.11; Hf 5.24 12.75 0.19; O 1.85 4.07 16.91; Zr 2.81 12.44 17.53; Hf 0.14 10.25 17.53; Hf 0.20 5.09 17.53; Zr 2.70 7.48 17.55; Zr 2.82 2.35 17.60; Hf 0.19 0.00 17.63; O 4.20 11.47 18.82; O 1.38 6.32 18.83; O 4.51 1.53 18.83; O 1.60 11.39 18.86; H 3.27 14.05 19.00; O 1.93 1.00 19.10; H 2.75 8.98 19.16; O 3.92 6.88 19.21; O 0.60 13.77 19.22; O 0.09 9.27 19.33; O 0.30 4.04 19.33; H 2.94 4.00 19.53; Ru 4.02 13.17 20.19; Al 1.45 12.56 20.31; Al 4.61 2.69 20.33; Ru 1.88 9.79 20.34; Al 4.35 10.40 20.37; Al 1.36 5.22 20.41; Ru 0.27 7.53 20.43; Ru 2.01 2.74 20.43; Ru 0.37 0.34 20.45; Al 2.97 0.27 20.46; Ru 3.93 5.13 20.51; Al 2.97 7.62 20.62"}}, "run_times": ["r²SCAN+rVV10 relaxation of the film's bulk crystal in VASP (12 atoms): 974 s on 32 vCPUs (AMD EPYC).", "r²SCAN+rVV10, PBEsol, LDA, RPBE, TASK band edges of the film's bulk crystal in VASP (12 atoms): 110 s on 32 vCPUs (AMD EPYC).", "HSE06 band edges of the film's bulk crystal in VASP (12 atoms): 2,856 s on 32 vCPUs (AMD EPYC).", "r²SCAN+rVV10 Berry phases and PBEsol optical permittivity of the film's bulk crystal in VASP (12 atoms): 1,084 s on 32 vCPUs (AMD EPYC).", "r²SCAN+rVV10 relaxation of an electrode's bulk crystal in VASP (2 atoms): 301 s on 16 vCPUs (AMD EPYC).", "r²SCAN+rVV10 relaxation and single points of a molecule in VASP, 2 runs (2 atoms): 117 to 313 s each on 16 vCPUs (AMD EPYC).", "search for an interface's structure with the learned potential PET-MAD, 4 runs (132 to 138 atoms): 665 to 844 s each on 32 vCPUs (AMD EPYC, Intel Xeon).", "first relaxation of a capacitor with the learned potential PET-MAD, 18 runs (168 to 210 atoms): 17 to 46 s each on 8 vCPUs (AMD EPYC, Intel Xeon).", "r²SCAN+rVV10 relaxation of a capacitor in VASP, with steps from PET-MAD, 19 runs (168 to 210 atoms): 1,798 to 5,950 s each on 32 vCPUs (AMD EPYC, Intel Xeon).", "r²SCAN+rVV10 single point of a capacitor in VASP, with Bader charges by critic2, 3 runs (204 to 210 atoms): 1,305 to 2,042 s each on 32 vCPUs (AMD EPYC, Intel Xeon).", "PBEsol, LDA, RPBE single points of a capacitor in VASP, 3 runs (204 to 210 atoms): 1,964 to 2,329 s each on 32 vCPUs (AMD EPYC).", "PBEsol single point of a capacitor in VASP, 3 runs (204 to 210 atoms): 1,155 to 2,579 s each on 32 vCPUs (AMD EPYC, Intel Xeon).", "r²SCAN+rVV10 single point of a capacitor with spin in VASP, 3 runs (204 to 210 atoms): 2,900 to 3,271 s each on 32 vCPUs (AMD EPYC, Intel Xeon).", "TASK single point of a capacitor in VASP, 3 runs (204 to 210 atoms): 1,005 to 1,861 s each on 32 vCPUs (AMD EPYC, Intel Xeon).", "r²SCAN+rVV10 band edges and Berry phase of a crystal that repeats the film's middle in VASP, 3 runs (12 atoms): 79 to 111 s each on 32 vCPUs (AMD EPYC, Intel Xeon).", "tighter r²SCAN+rVV10 single point of a capacitor with spin in VASP (210 atoms): 4,360 s on 32 vCPUs (Intel Xeon)."]}